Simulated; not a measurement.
{"formula": "RbNpCl2F6", "space_group": "Immm", "property": "orbital make-up of the electronic states", "method": {"name": "r²SCAN+rVV10, with Löwdin's projections of the states", "program": "our DFT code", "known_error": "In our tests on 61 crystals, our DFT code and VASP agreed within 0.05 eV on a centre and 1 point on a share nine times in ten, but another choice of orbitals often changes a share by 10 to 60% of itself, and typically moves a centre by 0.1 eV, or by 0.3 for an early metal's d and 0.7 for a metal's p."}, "notes": ["Our DFT code projects the states on free atoms' orbitals, made orthogonal by Löwdin's method, and our own script averages over energy, so counts and shares are approximate.", "A shell's centre is the mean energy of the middle 80% of its filled states, over all its element's atoms, and its marks are the means around their 10% and 90% points. Its count includes its share of the bonds, so a formally empty shell has one too.", "What a shell has below the lowest energy that is counted, as in the 2s bands of N, O and F, is left out, so its count can be short.", "Energies are from the valence-band top, and states are counted down to −12 eV, or −17 for Rb 4p. A shell may have gaps between its marks, so its centre is a mean and needn't be a level. Weight in a distant band can pull a mark far out, and the centre too.", "In reality the 5f states of Np are much changed by spin–orbit coupling and by correlation, which are left out, so their figures are only a rough guide.", "The shares of the highest filled and the lowest empty state are means over any states that are degenerate with them. Those within 0.3 eV can differ, since a flatter band nearby can outweigh that state.", "The rest of the states lies in shells that aren't named, such as most elements' outer s, or in no orbital, as between the atoms. Most metals' empty p shells aren't projected on, so their neighbours' counts and shares take in part of that weight.", "The d shell of Np is wide enough to take in part of the neighbours' states, so its weight in the filled states can be too high.", "These states are calculated without spin–orbit coupling, which would split Rb 4p.", "The remaining notes are on the crystal's structure and ground state.", "A partly filled 5f shell has several states in r²SCAN, and a calculation can end in one that is up to 0.1 eV per atom above the lowest, with another gap and another ranking of the magnetic orders.", "The ground state's moments on neptunium are the spins alone, without the orbital moments that spin–orbit coupling brings. The real moments on neptunium, and their order, may be quite different, or they may vanish.", "r²SCAN puts the filled 5f levels of neptunium too high and the empty ones too low, so the real gap may be much wider than r²SCAN's, as it was by 1.5 to 2 eV in our tests of three dioxides.", "r²SCAN+rVV10 can choose the wrong magnetic order, or give one to a crystal that really has none."], "caution": "The crystal's structure or ground state is in some doubt; see the notes after the results.", "values": {"filled_shells": {"Rb 4p": {"electrons_per_atom": 6.0, "centre_eV": -8.96, "lower_mark_eV": -9.1, "upper_mark_eV": -8.6}, "Np 6d": {"electrons_per_atom": 1.3, "centre_eV": -4.8, "lower_mark_eV": -5.4, "upper_mark_eV": -4.4}, "Np 5f": {"electrons_per_atom": 3.5, "centre_eV": -2.04, "lower_mark_eV": -4.4, "upper_mark_eV": 0.0}, "Cl 3p": {"electrons_per_atom": 4.8, "centre_eV": -3.53, "lower_mark_eV": -6.4, "upper_mark_eV": -1.5}, "F 2p": {"electrons_per_atom": 5.4, "centre_eV": -3.95, "lower_mark_eV": -5.1, "upper_mark_eV": -3.0}}, "shares_within_0.3_eV_of_the_valence_band_top_percent": {"Np 5f": 85, "F 2p": 14, "the rest": 1}, "shares_within_0.3_eV_of_the_conduction_band_bottom_percent": {"Np 5f": 90, "F 2p": 9, "the rest": 1}, "shares_of_the_highest_filled_state_percent": {"Np 5f": 85, "F 2p": 14, "the rest": 1}, "shares_of_the_lowest_empty_state_percent": {"Np 5f": 89, "F 2p": 10, "the rest": 1}, "other_spins_edge_below_the_valence_band_top_eV": 1.49, "other_spins_edge_above_the_conduction_band_bottom_eV": 0.59, "top_and_bottom_have_opposite_spins": false}, "structure": {"cell": {"a": 6.371, "b": 7.842, "c": 9.573}, "sites": [["Rb", "2a", 0, 0, 0], ["Np", "2c", 0.5, 0.5, 0], ["Cl", "4j", 0.5, 0, 0.1044], ["F", "4i", 0, 0, 0.2816], ["F", "8n", 0.2633, 0.3215, 0]], "relaxed_in": "r²SCAN+rVV10", "starting_structure": "a calculated one from the Alexandria database"}, "ground_state": {"method": "r²SCAN+rVV10", "program": "our DFT code", "energy_above_hull_meV_per_atom": 77, "magnetic_order": "ferromagnetic", "kind_of_order_is_decided_in_this_method": false}, "notes_on_the_results": {"notes": ["The highest energy at which Rb 4p holds most of the states is −8.85 eV, and the next band begins 2.45 eV above that.", "The remaining notes are on the crystal's structure and ground state.", "The crystal's relaxation began in space group Pmmn with 20 atoms in the primitive cell, and ended within 0.03 Å of the higher symmetry of space group Immm.", "The crystal's strongest bonds, judged by their lengths, formed layers before its relaxation, and now form a three-dimensional network.", "The magnetic order is undecided, since the lowest states are too close to rank with confidence."]}, "run_times": {"this_property": ["Our DFT code, r²SCAN+rVV10 single point with density of states, 2 runs (20 atoms, 48 k-points, 378-point k-mesh for the density of states, spin-polarised): 2.1 to 3.0 min each on 16 vCPUs (Intel Xeon)."]}}